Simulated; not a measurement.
{"series": "On GaF₃(01-12) at its sixfold site, one Ga atom takes one HCOO after another", "what_changes": "their number", "about": "These values are gathered from the members' own records, and the series may have further members that aren't given here. A pair of members is compared in the methods that have both. The methods disagree on it if two put it in opposite orders, each by more than any stated margin, and it's otherwise too close to tell if one is within that margin. Signs are counted likewise. A percentage is null where the mean size is within the margin. Agreement between methods doesn't show that they're right.", "quantities": [{"quantity": "the energy to take up the last ligand from its acid, in eV", "methods_and_checks": ["A model of a step in thermal atomic layer etching. Materials and reagents are varied systematically, so this pair needn't be a known or workable etch. Each value is the energy of its equation's right side less the left, so a large positive one is a very unfavourable step. What isn't in square brackets is a gas. Each gas is the one written molecule, though some would condense or form dimers, as those of Al and Ga do strongly. Plane-wave PAW DFT, with no zero-point terms. Learned potentials proposed the structures, r²SCAN+rVV10 converged them, and any other method is a single point on those. RPBE has no dispersion term, so can put a state that dispersion binds, as it does a large adsorbed molecule, far too high. This sort missed our check against the temperatures at which chlorosilanes and TiCl₄ begin to etch fluoride powders, which tests only an order. Over 17 cases, the energy of an atom's whole removal from one flat face in r²SCAN+rVV10 put 28 of 38 like pairs (74%) in the measured order, where the mark was 75% and chance gives 50%. Those cases rest on seven slabs, and no other ligand or sort of surface was tested. With two or more ligands on the atom, one search alone can miss a far lower form. "], "members": [{"member": "1", "note": "[surface] + HCOOH → [Ga with 1 HCOO] + HF. By a learned potential, the surface with 1 HCOO on its Ga atom and 1 F fewer is metastable by about 0.5 eV.", "r²SCAN+rVV10": -1.15, "HSE06-D3(BJ)": -1.05, "rev-vdW-DF2": -0.96, "RPBE": -0.45, "ωB97M-V": -1.15}, {"member": "2", "note": "[Ga with 1 HCOO] + HCOOH → [Ga with 2 HCOO] + HF. By a learned potential, the surface with 2 HCOO on its Ga atom and 2 F fewer is metastable by about 0.7 eV.", "r²SCAN+rVV10": -0.45, "HSE06-D3(BJ)": -0.33, "rev-vdW-DF2": -0.32, "RPBE": 0.26, "ωB97M-V": -0.45}, {"member": "3", "note": "[Ga with 2 HCOO] + HCOOH → [Ga with 3 HCOO] + HF. By a learned potential, the surface with 3 HCOO on its Ga atom and 3 F fewer is metastable by about 1.0 eV.", "r²SCAN+rVV10": -0.02, "HSE06-D3(BJ)": 0.1, "rev-vdW-DF2": 0.09, "RPBE": 0.7, "ωB97M-V": -0.01}], "agreement": {"margin": 0.03, "all methods but RPBE": {"on_each_member's_sign": {"agree": 2, "disagree": 0, "too_close_to_tell": 1}, "on_each_pair's_order": {"agree": 3, "disagree": 0}}, "all methods": {"on_each_member's_sign": {"agree": 1, "disagree": 1, "too_close_to_tell": 1}, "on_each_pair's_order": {"agree": 3, "disagree": 0}}, "HSE06-D3(BJ) against r²SCAN+rVV10": {"on_each_member's_sign": {"agree": 2, "disagree": 0, "too_close_to_tell": 1}, "on_each_pair's_order": {"agree": 3, "disagree": 0}, "mean_difference": 0.113, "mean_absolute_difference_as_percent_of_the_mean_size": 21.0, "mean_absolute_difference_in_changes_between_members_as_percent_of_their_mean_size": 1.8}, "rev-vdW-DF2 against r²SCAN+rVV10": {"on_each_member's_sign": {"agree": 2, "disagree": 0, "too_close_to_tell": 1}, "on_each_pair's_order": {"agree": 3, "disagree": 0}, "mean_difference": 0.143, "mean_absolute_difference_as_percent_of_the_mean_size": 26.5, "mean_absolute_difference_in_changes_between_members_as_percent_of_their_mean_size": 7.1}, "ωB97M-V against r²SCAN+rVV10": {"on_each_member's_sign": {"agree": 2, "disagree": 0, "too_close_to_tell": 1}, "on_each_pair's_order": {"agree": 3, "disagree": 0}, "mean_difference": 0.00333, "mean_absolute_difference_as_percent_of_the_mean_size": 0.6, "mean_absolute_difference_in_changes_between_members_as_percent_of_their_mean_size": 0.9}, "RPBE against r²SCAN+rVV10": {"on_each_member's_sign": {"agree": 1, "disagree": 1, "too_close_to_tell": 1}, "on_each_pair's_order": {"agree": 3, "disagree": 0}, "mean_difference": 0.71, "mean_absolute_difference_as_percent_of_the_mean_size": 131.5, "mean_absolute_difference_in_changes_between_members_as_percent_of_their_mean_size": 1.8}}}, {"quantity": "the energy for the atom to leave with its ligands, in eV", "methods_and_checks": ["A model of a step in thermal atomic layer etching. Materials and reagents are varied systematically, so this pair needn't be a known or workable etch. Each value is the energy of its equation's right side less the left, so a large positive one is a very unfavourable step. What isn't in square brackets is a gas. Each gas is the one written molecule, though some would condense or form dimers, as those of Al and Ga do strongly. Plane-wave PAW DFT, with no zero-point terms. Learned potentials proposed the structures, r²SCAN+rVV10 converged them, and any other method is a single point on those. RPBE has no dispersion term, so can put a state that dispersion binds, as it does a large adsorbed molecule, far too high. This sort missed our check against the temperatures at which chlorosilanes and TiCl₄ begin to etch fluoride powders, which tests only an order. Over 17 cases, the energy of an atom's whole removal from one flat face in r²SCAN+rVV10 put 28 of 38 like pairs (74%) in the measured order, where the mark was 75% and chance gives 50%. Those cases rest on seven slabs, and no other ligand or sort of surface was tested. With two or more ligands on the atom, one search alone can miss a far lower form. "], "members": [{"member": "1", "note": "[Ga with 1 HCOO] → [vacancy] + GaF₂(HCOO). By a learned potential, the surface with 1 HCOO on its Ga atom and 1 F fewer is metastable by about 0.5 eV. In r²SCAN+rVV10 the vacancy can heal by 1.0 eV.", "r²SCAN+rVV10": 5.34, "HSE06-D3(BJ)": 4.73, "rev-vdW-DF2": 4.2, "RPBE": 2.24, "ωB97M-V": 5.09}, {"member": "2", "note": "[Ga with 2 HCOO] → [vacancy] + GaF(HCOO)₂. By a learned potential, the surface with 2 HCOO on its Ga atom and 2 F fewer is metastable by about 0.7 eV. In r²SCAN+rVV10 the vacancy can heal by 1.0 eV.", "r²SCAN+rVV10": 5.65, "HSE06-D3(BJ)": 4.96, "rev-vdW-DF2": 4.43, "RPBE": 2.03, "ωB97M-V": 5.43}, {"member": "3", "note": "[Ga with 3 HCOO] → [vacancy] + Ga(HCOO)₃. By a learned potential, the surface with 3 HCOO on its Ga atom and 3 F fewer is metastable by about 1.0 eV. In r²SCAN+rVV10 the vacancy can heal by 1.0 eV.", "r²SCAN+rVV10": 5.55, "HSE06-D3(BJ)": 4.8, "rev-vdW-DF2": 4.29, "RPBE": 1.45, "ωB97M-V": 5.35}], "agreement": {"margin": 0.03, "all methods but RPBE": {"on_each_member's_sign": {"agree": 3, "disagree": 0}, "on_each_pair's_order": {"agree": 3, "disagree": 0}}, "all methods": {"on_each_member's_sign": {"agree": 3, "disagree": 0}, "on_each_pair's_order": {"agree": 1, "disagree": 2}}, "HSE06-D3(BJ) against r²SCAN+rVV10": {"on_each_member's_sign": {"agree": 3, "disagree": 0}, "on_each_pair's_order": {"agree": 3, "disagree": 0}, "mean_difference": -0.683, "mean_absolute_difference_as_percent_of_the_mean_size": 12.4, "mean_absolute_difference_in_changes_between_members_as_percent_of_their_mean_size": 45.2}, "rev-vdW-DF2 against r²SCAN+rVV10": {"on_each_member's_sign": {"agree": 3, "disagree": 0}, "on_each_pair's_order": {"agree": 3, "disagree": 0}, "mean_difference": -1.21, "mean_absolute_difference_as_percent_of_the_mean_size": 21.9, "mean_absolute_difference_in_changes_between_members_as_percent_of_their_mean_size": 38.7}, "ωB97M-V against r²SCAN+rVV10": {"on_each_member's_sign": {"agree": 3, "disagree": 0}, "on_each_pair's_order": {"agree": 3, "disagree": 0}, "mean_difference": -0.223, "mean_absolute_difference_as_percent_of_the_mean_size": 4.1, "mean_absolute_difference_in_changes_between_members_as_percent_of_their_mean_size": 16.1}, "RPBE against r²SCAN+rVV10": {"on_each_member's_sign": {"agree": 3, "disagree": 0}, "on_each_pair's_order": {"agree": 1, "disagree": 2}, "mean_difference": -3.61, "mean_absolute_difference_as_percent_of_the_mean_size": 65.4, "mean_absolute_difference_in_changes_between_members_as_percent_of_their_mean_size": 322.6}}}, {"quantity": "the energy of the whole removal from this site, in eV", "methods_and_checks": ["A model of a step in thermal atomic layer etching. Materials and reagents are varied systematically, so this pair needn't be a known or workable etch. Each value is the energy of its equation's right side less the left, so a large positive one is a very unfavourable step. What isn't in square brackets is a gas. Each gas is the one written molecule, though some would condense or form dimers, as those of Al and Ga do strongly. Plane-wave PAW DFT, with no zero-point terms. Learned potentials proposed the structures, r²SCAN+rVV10 converged them, and any other method is a single point on those. RPBE has no dispersion term, so can put a state that dispersion binds, as it does a large adsorbed molecule, far too high. This sort missed our check against the temperatures at which chlorosilanes and TiCl₄ begin to etch fluoride powders, which tests only an order. Over 17 cases, the energy of an atom's whole removal from one flat face in r²SCAN+rVV10 put 28 of 38 like pairs (74%) in the measured order, where the mark was 75% and chance gives 50%. Those cases rest on seven slabs, and no other ligand or sort of surface was tested. With two or more ligands on the atom, one search alone can miss a far lower form. "], "members": [{"member": "1", "note": "[surface] + HCOOH → [vacancy] + GaF₂(HCOO) + HF. In r²SCAN+rVV10 the vacancy can heal by 1.0 eV.", "r²SCAN+rVV10": 4.2, "HSE06-D3(BJ)": 3.67, "rev-vdW-DF2": 3.24, "RPBE": 1.8, "ωB97M-V": 3.94}, {"member": "2", "note": "[surface] + 2 HCOOH → [vacancy] + GaF(HCOO)₂ + 2 HF. In r²SCAN+rVV10 the vacancy can heal by 1.0 eV.", "r²SCAN+rVV10": 4.05, "HSE06-D3(BJ)": 3.57, "rev-vdW-DF2": 3.16, "RPBE": 1.84, "ωB97M-V": 3.83}, {"member": "3", "note": "[surface] + 3 HCOOH → [vacancy] + Ga(HCOO)₃ + 3 HF. In r²SCAN+rVV10 the vacancy can heal by 1.0 eV.", "r²SCAN+rVV10": 3.94, "HSE06-D3(BJ)": 3.52, "rev-vdW-DF2": 3.1, "RPBE": 1.96, "ωB97M-V": 3.74}], "agreement": {"margin": 0.03, "all methods but RPBE": {"on_each_member's_sign": {"agree": 3, "disagree": 0}, "on_each_pair's_order": {"agree": 3, "disagree": 0}}, "all methods": {"on_each_member's_sign": {"agree": 3, "disagree": 0}, "on_each_pair's_order": {"agree": 0, "disagree": 3}}, "HSE06-D3(BJ) against r²SCAN+rVV10": {"on_each_member's_sign": {"agree": 3, "disagree": 0}, "on_each_pair's_order": {"agree": 3, "disagree": 0}, "mean_difference": -0.477, "mean_absolute_difference_as_percent_of_the_mean_size": 11.7, "mean_absolute_difference_in_changes_between_members_as_percent_of_their_mean_size": 42.3}, "rev-vdW-DF2 against r²SCAN+rVV10": {"on_each_member's_sign": {"agree": 3, "disagree": 0}, "on_each_pair's_order": {"agree": 3, "disagree": 0}, "mean_difference": -0.897, "mean_absolute_difference_as_percent_of_the_mean_size": 22.1, "mean_absolute_difference_in_changes_between_members_as_percent_of_their_mean_size": 46.2}, "ωB97M-V against r²SCAN+rVV10": {"on_each_member's_sign": {"agree": 3, "disagree": 0}, "on_each_pair's_order": {"agree": 3, "disagree": 0}, "mean_difference": -0.227, "mean_absolute_difference_as_percent_of_the_mean_size": 5.6, "mean_absolute_difference_in_changes_between_members_as_percent_of_their_mean_size": 23.1}, "RPBE against r²SCAN+rVV10": {"on_each_member's_sign": {"agree": 3, "disagree": 0}, "on_each_pair's_order": {"agree": 0, "disagree": 3}, "mean_difference": -2.2, "mean_absolute_difference_as_percent_of_the_mean_size": 54.1, "mean_absolute_difference_in_changes_between_members_as_percent_of_their_mean_size": 161.5}}}, {"quantity": "the energy of the whole removal from the bulk crystal, in eV", "methods_and_checks": ["A model of a step in thermal atomic layer etching. Materials and reagents are varied systematically, so this pair needn't be a known or workable etch. Each value is the energy of its equation's right side less the left, so a large positive one is a very unfavourable step. What isn't in square brackets is a gas. Each gas is the one written molecule, though some would condense or form dimers, as those of Al and Ga do strongly. Plane-wave PAW DFT, with no zero-point terms. Learned potentials proposed the structures, r²SCAN+rVV10 converged them, and any other method is a single point on those. RPBE has no dispersion term, so can put a state that dispersion binds, as it does a large adsorbed molecule, far too high. This sort missed our check against the temperatures at which chlorosilanes and TiCl₄ begin to etch fluoride powders, which tests only an order. Over 17 cases, the energy of an atom's whole removal from one flat face in r²SCAN+rVV10 put 28 of 38 like pairs (74%) in the measured order, where the mark was 75% and chance gives 50%. Those cases rest on seven slabs, and no other ligand or sort of surface was tested. With two or more ligands on the atom, one search alone can miss a far lower form. "], "members": [{"member": "1", "note": "[Ga's share of the crystal] + HCOOH → GaF₂(HCOO) + HF.", "r²SCAN+rVV10": 2.46, "HSE06-D3(BJ)": 2.1, "rev-vdW-DF2": 1.83, "RPBE": 0.88, "ωB97M-V": 2.31}, {"member": "2", "note": "[Ga's share of the crystal] + 2 HCOOH → GaF(HCOO)₂ + 2 HF.", "r²SCAN+rVV10": 2.31, "HSE06-D3(BJ)": 2.0, "rev-vdW-DF2": 1.75, "RPBE": 0.92, "ωB97M-V": 2.19}, {"member": "3", "note": "[Ga's share of the crystal] + 3 HCOOH → Ga(HCOO)₃ + 3 HF.", "r²SCAN+rVV10": 2.2, "HSE06-D3(BJ)": 1.94, "rev-vdW-DF2": 1.69, "RPBE": 1.04, "ωB97M-V": 2.1}], "agreement": {"margin": 0.03, "all methods but RPBE": {"on_each_member's_sign": {"agree": 3, "disagree": 0}, "on_each_pair's_order": {"agree": 3, "disagree": 0}}, "all methods": {"on_each_member's_sign": {"agree": 3, "disagree": 0}, "on_each_pair's_order": {"agree": 0, "disagree": 3}}, "HSE06-D3(BJ) against r²SCAN+rVV10": {"on_each_member's_sign": {"agree": 3, "disagree": 0}, "on_each_pair's_order": {"agree": 3, "disagree": 0}, "mean_difference": -0.31, "mean_absolute_difference_as_percent_of_the_mean_size": 13.3, "mean_absolute_difference_in_changes_between_members_as_percent_of_their_mean_size": 38.5}, "rev-vdW-DF2 against r²SCAN+rVV10": {"on_each_member's_sign": {"agree": 3, "disagree": 0}, "on_each_pair's_order": {"agree": 3, "disagree": 0}, "mean_difference": -0.567, "mean_absolute_difference_as_percent_of_the_mean_size": 24.4, "mean_absolute_difference_in_changes_between_members_as_percent_of_their_mean_size": 46.2}, "ωB97M-V against r²SCAN+rVV10": {"on_each_member's_sign": {"agree": 3, "disagree": 0}, "on_each_pair's_order": {"agree": 3, "disagree": 0}, "mean_difference": -0.123, "mean_absolute_difference_as_percent_of_the_mean_size": 5.3, "mean_absolute_difference_in_changes_between_members_as_percent_of_their_mean_size": 19.2}, "RPBE against r²SCAN+rVV10": {"on_each_member's_sign": {"agree": 3, "disagree": 0}, "on_each_pair's_order": {"agree": 0, "disagree": 3}, "mean_difference": -1.38, "mean_absolute_difference_as_percent_of_the_mean_size": 59.3, "mean_absolute_difference_in_changes_between_members_as_percent_of_their_mean_size": 161.5}}}]}